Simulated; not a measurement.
{"formula": "MnGaCr2Te6", "space_group": "R3", "property": "plasma frequency and Fermi velocity", "method": {"name": "r²SCAN+rVV10", "program": "The DFT code and BoltzTraP2 26.3.1", "known_error": "In our tests on 28 metals, its plasma frequencies missed the measured ones by 13% in the median and were mostly too high, most of all in the magnets Fe and FeSn, at 1.7 and 2.6 times the measured."}, "notes": ["BoltzTraP2 interpolated the bands from 371 irreducible k-points. The sums over the Fermi surface are at 300 K, without spin–orbit coupling. The plasma frequency is Drude's, unscreened. All electrons are taken to have one mean free path λ, which isn't calculated. Correlations that make electrons heavier are left out.", "These are the figures of the magnetic order that is given, and can change much with that order.", "The remaining notes are on the crystal's structure and ground state.", "r²SCAN+rVV10 can give a metal moments that are too large, or that the real one lacks, and can choose the wrong order."], "caution": "Some of these results are doubtful; see the notes after them.", "values": {"plasma_frequency_eV": 1.22, "rms_fermi_velocity_1e5_m_per_s": 2.67, "resistivity_times_mean_free_path_1e-16_ohm_m2": 94.4, "lowest_plasma_frequency_eV": 1.18, "highest_plasma_frequency_eV": 1.3, "resistivity_times_mean_free_path_along_best_axis_1e-16_ohm_m2": 82.2, "resistivity_times_mean_free_path_along_worst_axis_1e-16_ohm_m2": 102, "spin_polarisation_of_current_percent": 100}, "structure": {"cell": {"a": 6.957, "c": 18.632}, "sites": [["Mn", "3a", 0, 0, 0], ["Ga", "3a", 0, 0, 0.4922], ["Cr", "3a", 0, 0, 0.1933], ["Cr", "3a", 0, 0, 0.6892], ["Te", "9b", -0.0015, 0.6884, 0.5964], ["Te", "9b", 0.0314, 0.3542, 0.7627]], "relaxed_in": "r²SCAN+rVV10", "starting_structure": "a calculated one from the Alexandria database"}, "ground_state": {"method": "r²SCAN+rVV10", "program": "dft", "energy_above_hull_meV_per_atom": 92, "magnetic_order": "ferromagnetic"}, "notes_on_the_results": {"notes": ["The plasma frequency is 1.18 eV in the ab plane and 1.30 along c, with a root mean square of 1.22.", "The resistivity times λ is 102 × 10⁻¹⁶ Ω m² in the ab plane and 82.2 along c, with a harmonic mean of 94.4.", "The mean plasma frequency is 1.22 eV for the majority spin and 0.05 eV for the minority spin, which add in squares. In these sums the two spins have 0.21 and 0.00 states per eV and atom. With one relaxation time, the current's spin polarisation is 100%, in favour of the majority spin.", "In this method it has few carriers, whose number rests on a slight overlap of the bands, so these figures are only rough.", "The remaining notes are on the crystal's structure and ground state.", "The Mn ions lie on a symmetry axis and, by a rough count from the net moment, may have their d level partly filled, and no run started from a Jahn–Teller distortion that alternates from ion to ion. So r²SCAN+rVV10 could have missed a gap that needs such a distortion, or an order of the orbitals or charges."]}, "run_times": {"this_property": ["r²SCAN+rVV10 single point with band energies, 5 runs (10 atoms, 7×7×7 k-mesh, spin-polarised): from 29 s (bands at 56 k-points) to 4.2 min (bands at 320 k-points) on 16 vCPUs, summing to 7.4 min.", "BoltzTraP2, band interpolation and Boltzmann transport, 3 runs (10 atoms, 10 bands): from 3 s (56 irreducible k-points) to 4 s (371 irreducible k-points) on 4 vCPUs (AMD EPYC), summing to 10 s.", "Together these used 2.0 vCPU-hours."]}}